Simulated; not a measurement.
{"formula": "KBeSnCl5", "space_group": "C2/c", "property": "electric field gradients and quadrupole couplings", "method": {"name": "r²SCAN+rVV10", "program": "dft", "known_error": "In our tests on 74 crystals, 83 quadrupole couplings of various elements lay typically 10% from the measured ones, and within 25% four times in five, though small ones can be far off."}, "notes": ["The gradients are for atoms at rest. Vzz is the tensor's principal value of largest size. A coupling is the size of eQVzz/h, for the isotope's tabulated quadrupole moment Q (Stone, IAEA, INDC(NDS)-0833, 2021). A site's number counts its element's sites in the structure's order.", "Spin–orbit coupling is left out, which can move the gradients at and beside Sn. In our tests it moved some heavy elements' by next to nothing, and Bi's in Bi₂Se₃ by over half.", "The remaining notes are on the crystal's structure and ground state.", "The gap of a halide in r²SCAN+rVV10 is typically 25 to 35% too narrow, by our tests."], "caution": "Some of these results are doubtful; see the notes after them.", "structure": {"cell": {"a": 8.693, "b": 11.708, "c": 9.485, "beta": 113.97}, "sites": [["K", "4e", 0, 0.3632, 0.25], ["Be", "4e", 0, 0.6884, 0.25], ["Sn", "4a", 0, 0, 0], ["Cl", "4e", 0, 0.1089, 0.25], ["Cl", "8f", 0.1265, 0.2141, 0.6548], ["Cl", "8f", 0.1597, 0.4133, 0.9249]], "relaxed_in": "r²SCAN+rVV10", "starting_structure": "a calculated one from the Alexandria database"}, "values": {"sites": {"K": {"Vzz_1e21_V_per_m2": 2.14, "asymmetry": 0.98, "isotope": "39K", "quadrupole_coupling_size_MHz": 3.11, "highest_NQR_line_MHz": 1.79}, "Be": {"Vzz_1e21_V_per_m2": -0.032, "asymmetry": 0.7, "isotope": "9Be", "quadrupole_coupling_size_MHz": 0.041, "highest_NQR_line_MHz": 0.022}, "Sn": {"Vzz_1e21_V_per_m2": -10.6, "asymmetry": 0.34}, "Cl1": {"Vzz_1e21_V_per_m2": 6.85, "asymmetry": 0.74, "Vzz_axis": "along c", "isotope": "35Cl", "quadrupole_coupling_size_MHz": 13.5, "highest_NQR_line_MHz": 7.36}, "Cl2": {"Vzz_1e21_V_per_m2": 9.9, "asymmetry": 0.46, "Vzz_axis": "at 15° to its shortest bond (to Be)", "isotope": "35Cl", "quadrupole_coupling_size_MHz": 19.6, "highest_NQR_line_MHz": 10.1}, "Cl3": {"Vzz_1e21_V_per_m2": 10.1, "asymmetry": 0.31, "Vzz_axis": "at 14° to its shortest bond (to Be)", "isotope": "35Cl", "quadrupole_coupling_size_MHz": 19.9, "highest_NQR_line_MHz": 10.1}}}, "ground_state": {"method": "r²SCAN+rVV10", "program": "dft", "energy_above_hull_meV_per_atom": 65, "magnetic_order": "none"}, "notes_on_the_results": {"notes": ["By Löwdin's projections, Cl1's p orbital along the axis of Vzz holds 1.72 electrons, and the two across it 1.89 each on average; Cl2's p orbital along the axis of Vzz holds 1.69 electrons, and the two across it 1.89 each on average; Cl3's p orbital along the axis of Vzz holds 1.68 electrons, and the two across it 1.89 each on average. These counts move charge from anions to cations, so they compare only between sites with like neighbours, and to about 0.03 electron. In our tests such counts followed large changes of a gradient, but not always those of about 10%.", "Where the asymmetry is near 1, Vzz's sign and axis say little."]}, "run_times": {"this_property": ["r²SCAN+rVV10 single point with electric field gradients (16 atoms, 100 k-points): 11 s on 16 vCPUs (Intel Xeon).", "r²SCAN+rVV10 single point (16 atoms, 100 k-points): 19 s on 16 vCPUs (Intel Xeon).", "Together these used 8.0 vCPU-minutes."]}}